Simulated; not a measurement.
{"film": "amorphous InGaZnO₄ of low density (5.24 g/cm³)", "defect": "two H in an oxygen vacancy", "method": "Plane-wave PAW DFT in VASP 6.6.1, with the potentials In_d, Ga_d_GW, Zn, O and H, at 450 eV, in a periodic amorphous cell of about 72 metal atoms, made self-consistent at the one k-point (¼, ¼, ¼). Each run begins with a rough one in PBEsol, which in a charged cell gives a BRMIX warning, as it starts from neutral atoms. Every run is a single point at a structure that r²SCAN relaxed in our DFT code, in a cell that a learned potential had quenched. A defect's structure is a minimum from a search about one site. It needn't be the lowest there, nor its charge the stable one. The cell has one defect for about 100 O, and a uniform background cancels any charge. Its O are matched to the perfect film's by the least movement, which also names any vacant site, and a distance from the defect is from the nearest of that site and its H. r²SCAN and LAK are meta-GGAs, and HSE06 is a screened hybrid. A shift is a core electron's binding energy, as XPS sees it, less its element's mean in the perfect cell. An initial-state shift has no hole, and is that of the depth of r²SCAN's 1s level, for the metals too. A shift with the hole comes from the cost in total energy of taking an electron from one atom's O 1s, In 3d, Ga 2p or Zn 2p shell and out of the cell, while the valence electrons relax, without spin, and the atoms and the other core electrons are held. That cost less the 1s level's depth is set against its mean over eight O, or two atoms of that metal, drawn at random from the perfect cell, and the difference is added to the initial-state shift. A defect's cell is aligned with the perfect one on the levels of the half of the atoms that lie furthest from the defect. The atoms described are any hydroxyl's O, the nearest metal to any H on metal and, where electrons are trapped, the nearby metal or pair of metals whose spheres gain most s electrons in r²SCAN. Beside an H, those must also match the metals that hold the electrons in our DFT code. If that leaves no O or no metal, the most changed one is added, which is that within 4 Å whose 1s level the defect moves most, up or down. In, Ga and Zn count as bonded to O within 2.65, 2.35 and 2.5 Å, and to H within 2.45, 2.2 and 2.25, and H to O within 1.3.", "film's_making": "The film is modelled by 8 cubic, periodic and stoichiometric cells of 168 atoms, with no surface and no hydrogen of their own. A learned potential cooled each from a melt, at 10 K/ps from 1,900 to 700 K, in a swollen box that it then released, which left it less dense, with wider voids. r²SCAN relaxed the cells to zero pressure, though a cube keeps a shear stress of about 1 GPa, and aged them: it put a vacancy (neutral, and +2) or a proton at each O, or a hydride beside each metal atom, relaxed, undid that and relaxed again, and kept any form that was over 0.04 eV lower with no O–O or metal–metal bond. A wider search can still find lower ones. A sputtered or ALD film isn't made so, and its structure may differ.", "known_errors": "An initial-state shift can have the wrong sign beside a defect: in our first 450 or so defects, r²SCAN's hole added 0.4 to 1.0 eV at a hydroxyl, and took 0.3 to 1.0 eV from a metal with trapped electrons, 0.2 ± 0.1 from a hydride's metal and 0.1 ± 0.2 from an O beside a vacancy. Beside a charged defect that was alone, with no free carriers, the shifts would be roughly 0.2 eV higher for each positive charge and lower for each negative one, which can be 100% of them, and that isn't added. The few drawn atoms leave the zero of the shifts with a hole unsure by about 0.04 eV, or 8% of a shift of 0.5 eV. In five defects' cells, a cutoff of 600 eV or four k-points moved r²SCAN's shifts by at most 0.01 eV, or 2% of their mean size. Between gases, such shifts were within about 5% of those of PySCF with all electrons, though each metal had only two or three gases. No larger cell was tried, and no second code has repeated a film.", "lab_check": "Against hydroxyls' measured O 1s shifts in eight crystalline hydroxides and oxyhydroxides, r²SCAN's were 14% (0.16 eV) off on average, mostly too small, which passes our bar of 25%. LAK's and HSE06's were 12% off. In amorphous InGaZnO₄, ZnGa₂O₄ and ZnAl₂O₄, seven separations of O 1s from a metal's line, less the same in that metal's own oxide, were 92% (0.23 eV) off in r²SCAN, which misses that bar, though the sources themselves scatter by 0.1 to 0.3 eV. The shifts of metal–metal bonds in GaSe and InSe had the right sign and were 33% too small, but are too few for a test. No shift at a vacancy or a hydride was checked.", "series": "XPS shifts: pairs of H in oxygen vacancies in amorphous InGaZnO₄ of low density (5.24 g/cm³)", "cell": {"name": "cell 1, site 110", "atoms_with_no_defect": "In24 Ga24 Zn24 O96", "side_Å": 13.43, "film's_density_g/cm³": 5.24}, "charge": "+2", "hydrogen_is": "one H on metal and a hydroxyl", "metals_about_the_vacant_site_in_the_perfect_film": "InGaZn", "atoms_within_4_Å_of_the_defect_or_described_below,_by_their_numbers_in_this_cell,_xyz_in_Å": "the vacant site: 0.07 0.21 0.07; H 167: 0.00 0.00 0.00; H 168: -1.55 -2.33 2.45; O 84: -2.39 -2.07 2.88; Ga 29: 1.05 -0.48 1.16; Zn 63: -1.01 -0.87 -1.22; O 138: 0.19 -1.34 2.55; Zn 61: -2.73 -3.57 4.28; In 16: -1.15 -0.01 3.44; In 17: -3.68 -1.23 1.30; O 120: -1.31 2.65 -0.23; O 126: 2.44 0.74 1.50; O 107: 0.16 1.47 2.60; O 143: -2.77 -0.51 -0.42; O 149: 2.06 -1.91 0.49; O 142: 0.14 -2.34 -1.76; Zn 71: -2.64 1.41 0.32; In 14: 0.07 3.01 1.22; Zn 55: 1.25 -2.26 3.83; O 72: -2.71 0.75 2.12; O 147: -1.42 -0.36 -3.03; O 89: -1.61 -5.16 4.37; O 145: -4.62 -3.05 1.00; Ga 34: 1.74 -2.87 -1.03; O 100: 1.66 3.42 0.01; O 83: 1.36 -4.20 3.47; In 2: 3.28 1.90 -0.24; O 151: -2.99 -2.36 5.82; O 93: -4.40 -4.53 3.72; O 128: -2.51 0.62 4.91", "atoms": [{"line": "O 1s of atom 84", "is": "a hydroxyl's O", "neighbours_(and_how_many_O_each_metal_has)": "Zn at 2.08 Å (4 O), In at 2.21 Å (6 O), In at 2.47 Å (6 O); H at 0.976 Å", "from_the_defect_Å": 0.98, "in_the_perfect_film": "Zn at 1.95 Å (4 O), In at 2.06 Å (5 O), In at 2.19 Å (6 O)", "moved_from_there_Å": 0.44, "initial-state_shift_in_r²SCAN_eV": 1.27, "of_which_the_change_from_the_perfect_film_eV": 1.53, "shift_with_the_hole_eV": {"r²SCAN": 1.88, "LAK": 2.02, "HSE06": 1.93}}, {"line": "Ga 2p of atom 29", "is": "the nearest metal to an H on metal", "neighbours": "O at 1.84, 1.88 and 1.88 Å; H at 1.63 Å; nearest metal In at 3.01 Å", "from_the_defect_Å": 1.62, "in_the_perfect_film": "O at 1.81, 1.82, 1.86 and 1.89 Å; nearest metal In at 2.90 Å", "moved_from_there_Å": 0.22, "initial-state_shift_in_r²SCAN_eV": 0.52, "of_which_the_change_from_the_perfect_film_eV": 0.76, "shift_with_the_hole_eV": {"r²SCAN": 0.34, "LAK": 0.35, "HSE06": 0.32}}], "other_atoms_within_4_Å": {"columns": "the atom (and its neighbours), its distance from the defect in Å, its initial-state shift in r²SCAN, and the change in that from the perfect film, in eV", "rows": ["Zn 63 (3 O and 1 H, was 4 O) 1.81 0.66 0.90", "O 138 (InGaZn) 2.00 0.31 0.48", "Zn 61 (4 O) 2.50 0.15 0.23", "In 16 (6 O) 2.55 0.09 0.32", "In 17 (6 O, was 5 O) 2.67 0.68 0.41", "O 120 (In2Zn) 2.82 0.52 0.50", "O 126 (In2Ga2, was In2Ga) 2.82 0.32 0.40", "O 107 (In2Ga) 2.83 0.19 0.32", "O 143 (InZn3) 2.84 0.54 0.28", "O 149 (InGa2) 2.86 0.14 0.07", "O 142 (InGaZn) 2.93 0.00 0.16", "Zn 71 (4 O) 2.97 0.57 0.17", "In 14 (4 O) 3.03 0.83 0.75", "Zn 55 (4 O) 3.11 0.03 0.11", "O 72 (In3Zn) 3.31 0.32 0.33", "O 147 (In2Zn2) 3.37 -0.28 0.04", "O 89 (In2Zn2) 3.42 -0.01 0.04", "O 145 (InGaZn) 3.47 0.38 0.08", "Ga 34 (4 O) 3.50 0.13 0.01", "O 100 (In2Zn2) 3.58 -0.12 0.00", "O 83 (GaZn2) 3.61 -0.30 0.07", "In 2 (5 O) 3.64 0.11 0.08", "O 151 (InGaZn) 3.67 0.11 0.20", "O 93 (InGaZn2) 3.82 0.18 0.09", "O 128 (In2Ga, was In2Ga2) 3.96 0.10 -0.10"]}, "initial-state_shifts_in_r²SCAN_of_the_cell's_94_O_other_than_a_hydroxyl's": {"mean_change_from_the_perfect_film_of_the_16_within_4_Å_eV": 0.18, "greatest_eV": {"here": 0.93, "at_the_same_sites_in_the_perfect_film": 0.74}, "number_over_+0.8_eV": {"here": 1, "at_the_same_sites_in_the_perfect_film": 0}}, "rough_addition_to_the_shifts_beside_the_defect_if_it_were_alone,_with_no_background_or_free_carriers,_as_a_point_charge_in_the_film's_calculated_static_permittivity_eV": 0.51, "mean_seconds_for_one_hole_on_16_vCPUs,_with_the_last_two_starting_from_r²SCAN's_orbitals": {"the start in PBEsol": 238, "r²SCAN": 394, "LAK": 462, "HSE06": 2248}, "run_times": ["r²SCAN ground state, with core levels and field gradients, in VASP, 2 runs (168 to 169 atoms): 452 to 1,159 s each on 16 vCPUs (AMD EPYC, Intel Xeon).", "single points with a core hole in r²SCAN, then LAK, then HSE06, in VASP, 2 runs (169 atoms): 3,236 to 3,453 s each on 16 vCPUs (Intel Xeon).", "LAK ground state, with core levels and field gradients, in VASP (169 atoms): 1,437 s on 16 vCPUs (AMD EPYC).", "HSE06 ground state, with core levels and field gradients, in VASP (169 atoms): 3,148 s on 16 vCPUs (AMD EPYC)."]}